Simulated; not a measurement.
{"material": "Bi₂Te₂S on GeBi₂Te₄", "family": "stacked monolayers of unlike semiconductors", "design": {"first": "GeBi2Te4", "second": "Bi2Te2S"}, "what": "The band offsets of one monolayer on another. The barrier for an electron is the second sheet's conduction edge less the first's, and for a hole the first's valence edge less the second's. Where a sheet's two faces are of different elements, the one named last faces the other sheet. A polar sheet's free structure may be given either way up. No sheet's stability was tested. Structures are Cartesian, in Å.", "method": "The programs are VASP 6.6.1 (our patched build r9) and our DFT code, both without spin polarisation. Each free sheet is relaxed in r²SCAN+rVV10 in VASP, within its structure type, after a rough relaxation in PBEsol. Its band edges against the vacuum are from HSE06 in VASP, plus a shift by spin–orbit coupling. Its r²SCAN edges, which are given for comparison, are also VASP's, without the coupling. For GeBi₂Te₄, the spin–orbit shift is the difference between HSE06's bands with and without the coupling, in our DFT code. That sheet's bands are then interpolated onto a finer k-mesh, with the help of r²SCAN's bands with the coupling, also from our DFT code. For Bi₂Te₂S, the spin–orbit shift is the difference between HSE06's bands with and without the coupling, in our DFT code. That sheet's bands are then interpolated onto a finer k-mesh, with the help of r²SCAN's bands with the coupling, also from our DFT code. A slightly strained common cell gives the spacing, the binding and the dipole that joining makes, which is added to the offsets. The stack is relaxed in r²SCAN+rVV10 in VASP, with no dipole correction. Its binding and dipole are from single points in r²SCAN+rVV10 in our DFT code, with a dipole correction and without spin–orbit coupling. The common cell stands for a twisted or incommensurate stack, on which the spacing and binding depend. The sheets' mixing of states and screening of each other are left out, as are excitons, and an alloy is one ordered cell. The check against measurements used only VASP, with spin–orbit shifts from r²SCAN, so the steps in our DFT code are untested against measurement.", "check_against_measurements": {"summary": "No barrier for electrons was scored against a measurement in this family. Five between dichalcogenides of Mo, W or Pt were missed by 0.07 eV on average (Baranowski 2017, Li 2021, Catanzaro 2023, Zhao 2024, Zhang 2025). The one that was found for another sheet, from MoS₂ into BN, is converted from two measurements for holes that disagree (Xing 2020, Huberich 2026), and the calculation is 1.3 eV under their mean. The barrier for holes failed its check, mostly through doubtful measurements that it missed by up to 2.8 eV, as from WSe₂ into SnS₂ (Zribi 2019). It was 0.4 to 0.5 eV too small into BN from three dichalcogenides (Ulstrup 2019, Sushko 2020, Magorrian 2022), and 0.4 too large from MoSe₂ into PbI₂ (Xiao 2020). From WS₂ into GaS it is 0.97 eV, against 0.58 for stoichiometric GaS and 0.92 for a sulphur-poor film (Lu 2021). The least change below is a guess from those misses. No binding energy was checked.", "properties": {"barrier for electrons": {"bar": "unchecked", "least_change_taken_as_resolved": "0.6 eV"}}, "failed": {"barrier for holes": "an error in a change of 1.12 eV, against a bar of 0.35 and 1.07 for predicting no change, mostly through three doubtful measurements among nine"}}, "caution": "Some of these results are doubtful; see the notes after them.", "first": {"name": "GeBi2Te4", "formula": "GeBi2Te4", "structure_type": "seven planes, like GeBi₂Te₄", "edges_against_the_facing_vacuum_eV": {"r2SCAN": {"valence": -5.325, "conduction": -4.1}, "HSE06": {"valence": -5.469, "conduction": -4.064}, "HSE06_with_spin_orbit_shift": {"valence": -5.32, "conduction": -4.788}}, "edges_in_this_cell's_zone": ["0.39 Å⁻¹ from Γ", "Γ"], "gap_eV": 0.532, "least_direct_gap_eV": 0.641, "vacuum_rise_from_far_to_facing_side_eV": -0.0, "before_relaxing": {"symbols": ["Ge", "Te", "Te", "Bi", "Bi", "Te", "Te"], "cell": [[4.359044, 0.0, 0.0], [-2.179522, 3.775043, 0.0], [0.0, 0.0, 25.003277]], "positions": [[0.0, -0.0, 12.501639], [0.0, 2.516695, 10.839221], [2.179522, 1.258348, 14.164056], [2.179522, 1.258348, 8.738239], [0.0, 2.516695, 16.265038], [0.0, -0.0, 7.0], [0.0, -0.0, 18.003277]]}, "relaxed": {"symbols": ["Ge", "Te", "Te", "Bi", "Bi", "Te", "Te"], "cell": [[4.322099, 0.0, 0.0], [-2.161049, 3.743047, 0.0], [0.0, 0.0, 25.002492]], "positions": [[0.0, 0.0, 12.501247], [0.0, 2.495365, 10.846058], [2.161049, 1.247682, 14.156435], [2.161049, 1.247682, 8.742916], [-0.0, 2.495365, 16.259577], [0.0, 0.0, 7.000001], [0.0, 0.0, 18.002493]]}}, "second": {"name": "Bi2Te2S", "formula": "Bi2Te2S", "structure_type": "five planes, like Bi₂Te₃", "edges_against_the_facing_vacuum_eV": {"r2SCAN": {"valence": -5.664, "conduction": -4.424}, "HSE06": {"valence": -5.842, "conduction": -4.404}, "HSE06_with_spin_orbit_shift": {"valence": -5.607, "conduction": -5.032}}, "edges_in_this_cell's_zone": ["0.12 Å⁻¹ from Γ", "Γ"], "gap_eV": 0.576, "least_direct_gap_eV": 0.724, "vacuum_rise_from_far_to_facing_side_eV": 0.0, "before_relaxing": {"symbols": ["Te", "Bi", "S", "Bi", "Te"], "cell": [[4.5, 0.0, 0.0], [-2.25, 3.897114, 0.0], [0.0, 0.0, 18.231097]], "positions": [[0.0, 0.0, 7.0], [0.0, 2.598076, 8.5], [2.25, 1.299038, 9.115549], [0.0, 0.0, 9.731097], [0.0, 2.598076, 11.231097]]}, "relaxed": {"symbols": ["Te", "Bi", "S", "Bi", "Te"], "cell": [[4.242655, 0.0, 0.0], [-2.121328, 3.674247, 0.0], [0.0, 0.0, 21.050007]], "positions": [[0.0, 0.0, 7.0], [0.0, 2.449498, 8.779352], [2.121328, 1.224749, 10.525004], [-0.0, 0.0, 12.270655], [0.0, 2.449498, 14.050007]]}}, "alignment": "type II, with electrons in Bi₂Te₂S and holes in GeBi₂Te₄, 0.32 eV apart", "barriers_from_first_into_second_eV": {"electron": -0.215, "hole": 0.259}, "stack": {"principal_strains": [[-0.0091, -0.0091], [0.0094, 0.0094]], "spacing_A": 3.601, "rigid_binding_meV_per_A2": 14.2, "rise_of_second_sheet_by_the_dipole_eV": 0.029, "before_relaxing": {"symbols": ["Ge", "Te", "Te", "Bi", "Bi", "Te", "Te", "Ge", "Te", "Te", "Bi", "Bi", "Te", "Te", "Ge", "Te", "Te", "Bi", "Bi", "Te", "Te", "Ge", "Te", "Te", "Bi", "Bi", "Te", "Te", "Ge", "Te", "Te", "Bi", "Bi", "Te", "Te", "Ge", "Te", "Te", "Bi", "Bi", "Te", "Te", "Ge", "Te", "Te", "Bi", "Bi", "Te", "Te", "Te", "Bi", "S", "Bi", "Te", "Te", "Bi", "S", "Bi", "Te", "Te", "Bi", "S", "Bi", "Te", "Te", "Bi", "S", "Bi", "Te", "Te", "Bi", "S", "Bi", "Te", "Te", "Bi", "S", "Bi", "Te", "Te", "Bi", "S", "Bi", "Te"], "cell": [[11.330591, 0.0, 0.0], [-5.665296, 9.812581, 0.0], [0.0, 0.0, 35.634499]], "positions": [[7.283951, 1.401797, 12.501246], [4.855967, 0.934531, 10.846057], [5.665296, 3.27086, 14.156434], [5.665296, 3.27086, 8.742915], [4.855967, 0.934531, 16.259576], [7.283951, 1.401797, 7.0], [7.283951, 1.401797, 18.002492], [6.474623, 5.607189, 12.501246], [4.046639, 5.139923, 10.846057], [4.855967, 7.476251, 14.156434], [4.855967, 7.476251, 8.742915], [4.046639, 5.139923, 16.259576], [6.474623, 5.607189, 7.0], [6.474623, 5.607189, 18.002492], [3.237311, 2.803594, 12.501246], [0.809327, 2.336328, 10.846057], [1.618656, 4.672657, 14.156434], [1.618656, 4.672657, 8.742915], [0.809327, 2.336328, 16.259576], [3.237311, 2.803594, 7.0], [3.237311, 2.803594, 18.002492], [0.0, 0.0, 12.501246], [3.23731, 9.345315, 10.846057], [9.711935, 1.869062, 14.156434], [9.711935, 1.869062, 8.742915], [3.23731, 9.345315, 16.259576], [0.0, 0.0, 7.0], [0.0, 0.0, 18.002492], [2.427983, 7.008986, 12.501246], [-1e-06, 6.54172, 10.846057], [0.809327, 8.878049, 14.156434], [0.809327, 8.878049, 8.742915], [-1e-06, 6.54172, 16.259576], [2.427983, 7.008986, 7.0], [2.427983, 7.008986, 18.002492], [-0.809328, 4.205392, 12.501246], [8.093279, 3.738126, 10.846057], [-2.427984, 6.074454, 14.156434], [-2.427984, 6.074454, 8.742915], [8.093279, 3.738126, 16.259576], [-0.809328, 4.205392, 7.0], [-0.809328, 4.205392, 18.002492], [-1.618657, 8.410783, 12.501246], [-4.046641, 7.943517, 10.846057], [2.427984, 0.467265, 14.156434], [2.427984, 0.467265, 8.742915], [-4.046641, 7.943517, 16.259576], [-1.618657, 8.410783, 7.0], [-1.618657, 8.410783, 18.002492], [8.403279, 2.973594, 28.634499], [6.784623, 1.104532, 26.855147], [5.975295, 3.440861, 25.109495], [8.403279, 2.973594, 23.363844], [6.784623, 1.104532, 21.584492], [5.165967, 5.777189, 28.634499], [3.547311, 3.908126, 26.855147], [2.737983, 6.244455, 25.109495], [5.165967, 5.777189, 23.363844], [3.547311, 3.908126, 21.584492], [4.356639, 1.571797, 28.634499], [-2.927313, 9.515315, 26.855147], [1.928655, 2.039063, 25.109495], [4.356639, 1.571797, 23.363844], [-2.927313, 9.515315, 21.584492], [1.928655, 8.580783, 28.634499], [0.309999, 6.711721, 26.855147], [-0.499329, 9.04805, 25.109495], [1.928655, 8.580783, 23.363844], [0.309999, 6.711721, 21.584492], [1.119328, 4.375392, 28.634499], [-0.499328, 2.506329, 26.855147], [-1.308657, 4.842658, 25.109495], [1.119328, 4.375392, 23.363844], [-0.499328, 2.506329, 21.584492], [0.31, 0.17, 28.634499], [4.356639, 8.113518, 26.855147], [9.212607, 0.637266, 25.109495], [0.31, 0.17, 23.363844], [4.356639, 8.113518, 21.584492], [-2.117984, 7.178986, 28.634499], [7.593951, 5.309923, 26.855147], [6.784622, 7.646252, 25.109495], [-2.117984, 7.178986, 23.363844], [7.593951, 5.309923, 21.584492]]}, "relaxed": {"symbols": ["Ge", "Te", "Te", "Bi", "Bi", "Te", "Te", "Ge", "Te", "Te", "Bi", "Bi", "Te", "Te", "Ge", "Te", "Te", "Bi", "Bi", "Te", "Te", "Ge", "Te", "Te", "Bi", "Bi", "Te", "Te", "Ge", "Te", "Te", "Bi", "Bi", "Te", "Te", "Ge", "Te", "Te", "Bi", "Bi", "Te", "Te", "Ge", "Te", "Te", "Bi", "Bi", "Te", "Te", "Te", "Bi", "S", "Bi", "Te", "Te", "Bi", "S", "Bi", "Te", "Te", "Bi", "S", "Bi", "Te", "Te", "Bi", "S", "Bi", "Te", "Te", "Bi", "S", "Bi", "Te", "Te", "Bi", "S", "Bi", "Te", "Te", "Bi", "S", "Bi", "Te"], "cell": [[11.330591, 0.0, 0.0], [-5.665296, 9.812581, 0.0], [0.0, 0.0, 35.666723]], "positions": [[7.286548, 1.399509, 12.525017], [4.856421, 0.933969, 10.871559], [5.664981, 3.270066, 14.17935], [5.665784, 3.270498, 8.760581], [4.850599, 0.930663, 16.280673], [7.284465, 1.401896, 7.0], [7.297381, 1.411602, 18.024761], [6.475437, 5.610287, 12.523949], [4.046549, 5.13912, 10.872158], [4.858085, 7.47444, 14.18021], [4.856081, 7.475148, 8.757356], [4.044944, 5.144523, 16.288743], [6.474255, 5.60741, 7.000323], [6.453467, 5.609538, 18.045686], [3.233771, 2.805305, 12.525024], [0.80907, 2.335096, 10.872959], [1.616572, 4.67124, 14.16969], [1.620091, 4.673379, 8.757272], [0.807585, 2.333782, 16.2946], [3.236877, 2.803011, 7.000228], [3.233681, 2.785496, 18.045413], [-0.00038, 0.000342, 12.516534], [3.238786, 9.345876, 10.872785], [9.709798, 1.868923, 14.178601], [9.710322, 1.869299, 8.758045], [3.242284, 9.340895, 16.289727], [-6.1e-05, -5e-05, 7.00078], [0.003553, 0.004933, 18.069181], [2.426593, 7.009485, 12.525528], [9.8e-05, 6.542138, 10.872555], [0.812122, 8.877812, 14.173869], [0.807638, 8.87924, 8.758267], [0.000186, 6.541735, 16.299309], [2.428386, 7.008553, 7.000793], [2.42636, 7.00696, 18.068507], [-0.805502, 4.204252, 12.52609], [8.092444, 3.738921, 10.871416], [-2.427183, 6.078064, 14.174207], [-2.428068, 6.072352, 8.75785], [8.098001, 3.741009, 16.281044], [-0.809635, 4.205557, 7.000632], [-0.810082, 4.21909, 18.063966], [-1.620478, 8.408429, 12.524244], [-4.047267, 7.943925, 10.87362], [2.426972, 0.467898, 14.181311], [2.429481, 0.468396, 8.757695], [-4.047417, 7.946575, 16.294027], [-1.618316, 8.411038, 7.000723], [-1.607949, 8.400395, 18.062528], [8.403424, 2.973032, 28.666714], [6.78603, 1.105088, 26.902724], [5.978906, 3.442303, 25.161572], [8.409154, 2.97557, 23.435878], [6.771036, 1.09754, 21.684038], [5.166865, 5.776829, 28.666366], [3.547457, 3.906403, 26.903908], [2.738785, 6.244251, 25.162163], [5.162307, 5.781703, 23.428813], [3.555059, 3.926287, 21.664264], [4.356006, 1.572895, 28.666723], [-2.929302, 9.513194, 26.9007], [1.925791, 2.040675, 25.16516], [4.352341, 1.568729, 23.43705], [-2.937141, 9.522088, 21.647205], [1.927509, 8.579355, 28.665574], [0.309239, 6.712255, 26.906304], [-0.500737, 9.05279, 25.161136], [1.930012, 8.57428, 23.427245], [0.304156, 6.711024, 21.640493], [1.119196, 4.376156, 28.665656], [-0.499361, 2.505259, 26.902738], [-1.308639, 4.840433, 25.158702], [1.116806, 4.378279, 23.422729], [-0.495968, 2.493753, 21.646947], [0.309391, 0.170242, 28.666067], [4.359795, 8.114442, 26.901749], [9.206181, 0.635395, 25.169315], [0.310086, 0.170213, 23.418985], [4.358743, 8.113164, 21.641659], [-2.116992, 7.178778, 28.666106], [7.592189, 5.312419, 26.902581], [6.789956, 7.645307, 25.17353], [-2.114759, 7.179214, 23.423061], [7.609631, 5.30499, 21.664066]]}}, "notes_on_the_results": {"warnings": ["One barrier is too near zero for this method to settle the type of alignment."]}, "run_times": ["HSE06 bands of a free sheet in our DFT code, on 12×12 k-points, 2 runs (5 to 7 atoms): 15 to 44 s each on 16 vCPUs (AMD EPYC, Intel Xeon).", "HSE06 bands of a free sheet with spin–orbit coupling in our DFT code, on 12×12 k-points, 2 runs (5 to 7 atoms): 1,096 to 2,138 s each on 16 vCPUs (Intel Xeon).", "r²SCAN bands of a free sheet with spin–orbit coupling in our DFT code, on 24×24 k-points, 2 runs (5 to 7 atoms): 25 to 29 s each on 16 vCPUs (Intel Xeon).", "single point in r²SCAN+rVV10, in our DFT code, 3 runs (35 to 84 atoms): 13 to 36 s each on 16 vCPUs (AMD EPYC, Intel Xeon)."]}